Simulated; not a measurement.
{"formula": "VRhIrGa", "space_group": "I-4m2", "property": "plasma frequency and Fermi velocity", "method": {"name": "r²SCAN", "program": "The DFT code and BoltzTraP2 26.3.1", "known_error": "In our tests on 28 metals, its plasma frequencies missed the measured ones by 13% in the median and were mostly too high, most of all in the magnets Fe and FeSn, at 1.7 and 2.6 times the measured."}, "notes": ["BoltzTraP2 interpolated the bands from 310 irreducible k-points. The sums over the Fermi surface are at 300 K, without spin–orbit coupling. The plasma frequency is Drude's, unscreened. All electrons are taken to have one mean free path λ, which isn't calculated. Correlations that make electrons heavier are left out.", "These are the figures of the magnetic order that is given, and can change much with that order.", "The remaining notes are on the crystal's structure and ground state.", "r²SCAN can give a metal moments that are too large, or that the real one lacks, and can choose the wrong order."], "structure": {"cell": {"a": 3.961, "c": 6.984}, "sites": [["V", "2a", 0, 0, 0], ["Rh", "2c", 0, 0.5, 0.25], ["Ir", "2d", 0, 0.5, 0.75], ["Ga", "2b", 0, 0, 0.5]], "relaxed_in": "r²SCAN", "starting_structure": "a calculated one from the Alexandria database"}, "values": {"plasma_frequency_eV": 3.65, "rms_fermi_velocity_1e5_m_per_s": 3.58, "resistivity_times_mean_free_path_1e-16_ohm_m2": 15.6, "lowest_plasma_frequency_eV": 2.57, "highest_plasma_frequency_eV": 5.16, "resistivity_times_mean_free_path_along_best_axis_1e-16_ohm_m2": 8.91, "resistivity_times_mean_free_path_along_worst_axis_1e-16_ohm_m2": 25.2, "spin_polarisation_of_current_percent": -15}, "ground_state": {"method": "r²SCAN", "program": "dft", "energy_above_hull_meV_per_atom": 68, "magnetic_order": "ferromagnetic"}, "notes_on_the_results": {"notes": ["The plasma frequency is 2.57 eV in the ab plane and 5.16 along c, with a root mean square of 3.65.", "The resistivity times λ is 25.2 × 10⁻¹⁶ Ω m² in the ab plane and 8.91 along c, with a harmonic mean of 15.6.", "The mean plasma frequency is 2.38 eV for the majority spin and 2.77 eV for the minority spin, which add in squares. In these sums the two spins have 0.37 and 0.18 states per eV and atom, with root-mean-square velocities of 2.84 and 4.77 × 10⁵ m/s. With one relaxation time, the current's spin polarisation is 15%, in favour of the minority spin."]}, "run_times": {"this_property": ["r²SCAN single point with band energies, 3 runs (8 atoms, 2,304 k-points, spin-polarised): from 52 s (bands at 150 k-points) to 79 s (bands at 320 k-points) on 16 vCPUs (AMD EPYC), summing to 3.3 min.", "BoltzTraP2, band interpolation and Boltzmann transport, 2 runs (8 atoms, 13 bands): 6 s (150 irreducible k-points) and 8 s (310 irreducible k-points) on 4 vCPUs (AMD EPYC).", "Together these used 53 vCPU-minutes."]}}